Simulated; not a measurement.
{"formula": "Li2Ni3O6", "space_group": "P-1", "property": "band gap", "method": {"name": "HSE06, without phonons or spin–orbit coupling", "program": "dft", "known_error": "In our tests on 44 magnetic insulators of 3d metals, HSE06 missed the measured gap, mostly an edge of absorption, by 0.7 eV on average, and was usually too wide."}, "notes": ["Whether the gap is direct is judged in the zone of the magnetic cell, which is twice as large as the crystal's primitive cell and folds its bands.", "HSE06 can hold up moments and open a false gap in a compound that is really a metal, as many with one d electron or a mixed valence are.", "The remaining notes are on the crystal's structure and ground state.", "r²SCAN+U can choose the wrong magnetic order, or give one to a crystal that really has none."], "values": {"band_gap_eV": 1.88, "gap_type": "indirect", "least_direct_gap_eV": 2.08, "sizes_of_the_largest_moments_within_atomic_spheres_μB": {"Ni": 0.89, "O": 0.14}}, "structure": {"cell": {"a": 2.842, "b": 5.752, "c": 6.516, "alpha": 73.82, "beta": 78.35, "gamma": 87.56}, "sites": [["Li", "2i", 0.3376, 0.1972, 0.3032], ["Ni", "1a", 0, 0, 0], ["Ni", "2i", 0.3412, 0.6686, 0.3314], ["O", "2i", 0.1115, 0.082, 0.6963], ["O", "2i", 0.2064, 0.5776, 0.638], ["O", "2i", 0.4925, 0.2185, 0.9793]], "relaxed_in": "r²SCAN+U (U = 2.4 eV on Ni)", "starting_structure": "a calculated one from the Materials Project"}, "ground_state": {"method": "r²SCAN+U", "program": "dft", "energy_above_hull_meV_per_atom": 34, "band_gap_eV": 0.56, "magnetic_order": "antiferromagnetic"}, "run_times": {"this_property": ["HSE06 single point with band energies (22 atoms, 36 k-points, bands at 10 k-points, spin-polarised): 74 s on 16 vCPUs (Intel Xeon)."]}}